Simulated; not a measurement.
{"formula": "NaAg3TiS4", "space_group": "P-43m", "property": "electric field gradients and quadrupole couplings", "method": {"name": "r²SCAN", "program": "dft", "known_error": "In our tests on 74 crystals, 83 quadrupole couplings of various elements lay typically 10% from the measured ones, and within 25% four times in five, though small ones can be far off."}, "notes": ["The gradients are for atoms at rest. Vzz is the tensor's principal value of largest size. A coupling is the size of eQVzz/h, for the isotope's tabulated quadrupole moment Q (Stone, IAEA, INDC(NDS)-0833, 2021).", "The remaining notes are on the crystal's structure and ground state.", "r²SCAN puts Cu's and Ag's filled d levels too high, so such a compound's gap is typically 0.6 to 1.1 eV too narrow, and can close."], "values": {"sites": {"Na": {"Vzz_1e21_V_per_m2": 0.0}, "Ag": {"Vzz_1e21_V_per_m2": -4.45, "asymmetry": 0.0}, "Ti": {"Vzz_1e21_V_per_m2": 0.0}, "S": {"Vzz_1e21_V_per_m2": -2.79, "asymmetry": 0.0, "Vzz_axis": "along ⟨111⟩ (towards a neighbouring Ti)", "isotope": "33S", "quadrupole_coupling_size_MHz": 4.69, "highest_NQR_line_MHz": 2.34}}}, "structure": {"cell": {"a": 6.024}, "sites": [["Na", "1a", 0, 0, 0], ["Ag", "3c", 0, 0.5, 0.5], ["Ti", "1b", 0.5, 0.5, 0.5], ["S", "4e", 0.2777, 0.2777, 0.2777]], "relaxed_in": "r²SCAN", "starting_structure": "a calculated one, made by putting other elements into a structure from the Materials Project or the Crystallography Open Database and relaxing it with the learned potential PET-OMat"}, "ground_state": {"method": "r²SCAN", "program": "dft", "energy_above_hull_meV_per_atom": 0, "magnetic_order": "none"}, "notes_on_the_results": {"notes": ["Among the atoms of S, Vzz lies along 4 different directions.", "By Löwdin's projections, S's p orbital along the axis of Vzz holds 1.61 electrons, and the two across it 1.65 each on average. These counts move charge from anions to cations, so they compare only between sites with like neighbours, and to about 0.03 electron. In our tests an imbalance of under 0.2 electron followed the gradient poorly."]}, "run_times": {"this_property": ["r²SCAN single point with electric field gradients (9 atoms, 256 k-points): 9 s on 4 vCPUs (Intel Xeon).", "r²SCAN single point (9 atoms, 256 k-points): 16 s on 4 vCPUs (Intel Xeon).", "Together these used 1.7 vCPU-minutes."]}}